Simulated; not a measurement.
{"formula": "BaRu4Si4", "space_group": "P4_2/n", "property": "Bader charges", "method": {"name": "r²SCAN, with Bader's analysis of the density", "program": "our DFT code", "known_error": "In our tests on over 100 crystals, our DFT code's and VASP's mean charges of an element differed by 0.01 e in the median, and by about 0.3 e at most, in perchlorates, where our DFT code's match a calculation with all the electrons."}, "notes": ["A Bader charge is not an oxidation state: in a salt it's usually smaller, and in an alloy it also counts how the atoms share the space.", "Our own script averages the atoms' charges, and gives any maximum of the density on a bond between two like atoms of a non-metal or metalloid to those atoms.", "Electrons between the atoms, as in an electride, count as an atom's unless the density has a maximum there."], "values": {"mean_charges_e": {"Ba": 1.27, "Ru": -0.87, "Si": 0.55}, "mean_basin_volumes_Å3": {"Ba": 23.9, "Ru": 19.1, "Si": 13.3}}, "structure": {"origin_choice": 2, "cell": {"a": 8.193, "c": 4.578}, "sites": [["Ba", "2a", 0.25, 0.25, 0.25], ["Ru", "8g", 0.1179, 0.6254, 0.1643], ["Si", "8g", 0.0535, 0.9002, 0.1695]], "relaxed_in": "r²SCAN", "starting_structure": "a calculated one from the Alexandria database"}, "ground_state": {"method": "r²SCAN", "program": "our DFT code", "energy_above_hull_meV_per_atom": 96, "magnetic_order": "none"}, "run_times": {"this_property": ["Our DFT code, r²SCAN single point with Bader charges (18 atoms, 300 k-points): 33 s on 16 vCPUs (Intel Xeon)."]}}